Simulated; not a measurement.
{"formula": "K3CoF6", "space_group": "C2/m", "property": "orbital make-up of the electronic states", "method": {"name": "r²SCAN+U (U = 2.3 eV on Co), with Löwdin's projections of the states", "program": "our DFT code", "known_error": "In our tests on eleven compounds of Cr to Ni, VASP's U, which acts on other orbitals than our DFT code's, gave the d states 1 to 9 points more of the valence edge, in one made the lowest empty state another band's, and moved the d states' centre up by up to 0.4 eV and the anion's p down by up to 0.6 in the five where those were compared, while another choice of orbitals often changes a share by 10 to 60% of itself."}, "notes": ["Our DFT code projects the states on free atoms' orbitals, made orthogonal by Löwdin's method, and our own script averages over energy, so counts and shares are approximate.", "A shell's centre is the mean energy of the middle 80% of its filled states, over all its element's atoms, and its marks are the means around their 10% and 90% points. Its count includes its share of the bonds, so a formally empty shell has one too.", "What a shell has below the lowest energy that is counted, as in the 2s bands of N, O and F, is left out, so its count can be short.", "Energies are from the valence-band top, and states are counted down to −12 eV, or −17 for K 3p. A shell may have gaps between its marks, so its centre is a mean and needn't be a level. Weight in a distant band can pull a mark far out, and the centre too.", "The U lowers the filled states of the shell that it acts on and raises the empty ones, so these figures depend on its size.", "The shares of the highest filled and the lowest empty state are means over any states that are degenerate with them. Those within 0.3 eV can differ, since a flatter band nearby can outweigh that state.", "The rest of the states lies in shells that aren't named, such as most elements' outer s, or in no orbital, as between the atoms. Most metals' empty p shells aren't projected on, so their neighbours' counts and shares take in part of that weight.", "The remaining notes are on the crystal's structure and ground state.", "In our tests on five chlorides and bromides, the gap in r²SCAN with a U was up to 1.5 eV too narrow. We have tested no fluoride, whose gap may be several eV too narrow.", "r²SCAN+U can choose the wrong magnetic order, or give one to a crystal that really has none.", "With a U, an order of the d orbitals can distort a crystal far more than it really does."], "caution": "The crystal's structure or ground state is in some doubt; see the notes after the results.", "structure": {"cell": {"a": 10.35, "b": 6.025, "c": 6.216, "beta": 122.82}, "sites": [["K", "2a", 0, 0, 0], ["K", "4i", 0.2415, 0, 0.7308], ["Co", "2d", 0, 0.5, 0.5], ["F", "4i", 0.2909, 0, 0.1975], ["F", "8j", 0.055, 0.2738, 0.349]], "relaxed_in": "r²SCAN+U (U = 2.3 eV on Co)", "starting_structure": "a calculated one from the Materials Cloud three-dimensional crystals database, as copied in the data set Massive Atomic Diversity"}, "values": {"filled_shells": {"K 3p": {"electrons_per_atom": 6.0, "centre_eV": -10.31, "lower_mark_eV": -10.5, "upper_mark_eV": -10.0}, "Co 3d": {"electrons_per_atom": 6.6, "centre_eV": -4.19, "lower_mark_eV": -6.1, "upper_mark_eV": -0.2}, "F 2p": {"electrons_per_atom": 5.7, "centre_eV": -1.83, "lower_mark_eV": -3.4, "upper_mark_eV": -0.8}}, "shares_within_0.3_eV_of_the_valence_band_top_percent": {"F 2p": 62, "Co 3d": 36, "the rest": 2}, "shares_within_0.3_eV_of_the_conduction_band_bottom_percent": {"Co 3d": 87, "F 2p": 12, "the rest": 1}, "shares_of_the_highest_filled_state_percent": {"Co 3d": 50, "F 2p": 49, "the rest": 1}, "shares_of_the_lowest_empty_state_percent": {"Co 3d": 85, "F 2p": 14, "the rest": 1}}, "ground_state": {"method": "r²SCAN+U", "program": "our DFT code", "energy_above_hull_meV_per_atom": 6, "magnetic_order": "antiferromagnetic"}, "notes_on_the_results": {"notes": ["The highest energy at which K 3p holds most of the states is −9.94 eV, and the next band begins 3.75 eV above that.", "The remaining notes are on the crystal's structure and ground state.", "The crystal's relaxation began in space group Fm-3m with 10 atoms in the primitive cell, and didn't keep that symmetry.", "The crystal lies 6 meV per atom above another structure of this formula, one built by analogy with a form of Na₃NiF₆, in space group P2_1/c.", "The electrons with a U may settle in several states, and this is the lowest that a search found in this cell."]}, "run_times": {"this_property": ["Our DFT code, r²SCAN+U single point with density of states (20 atoms, 75 k-points, 726-point k-mesh for the density of states, spin-polarised): 95 s on 16 vCPUs (AMD EPYC)."]}}